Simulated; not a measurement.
{"formula": "Cs2Ba(O2)2", "space_group": "I-42d", "property": "relaxed structure and formation energy", "method": {"name": "r²SCAN", "program": "dft", "known_error": "On oxides and halides in our tests, it missed measured formation enthalpies by 0.07 eV per atom and volumes by 1% on average. Its competing phases and elements may have used any of our builds. Put on one zero, their energies agreed within 0.13 meV per atom in nine of ten, but about one magnetic run in fifty ended in another state."}, "notes": ["A learned potential took the relaxation's first steps, and DFT finished it. No distortion of lower symmetry was looked for, except any that an order of spins or orbitals brings, so the crystal may be unstable against one.", "The hull is built from a list of measured and predicted phases of these elements, in the same method. Most of those were relaxed by a learned potential and then loosely by DFT, which in a few left the potential's cell as it was.", "The formation energy is relative to bcc Cs, bcc Ba and O₂ molecules.", "Our list of phases has no other structure of this formula, so none was compared.", "The gap in r²SCAN is typically 20 to 30% too narrow, by our tests."], "structure": {"cell": {"a": 9.435, "c": 7.206}, "sites": [["Cs", "8d", 0.3533, 0.25, 0.125], ["Ba", "4a", 0, 0, 0], ["O", "16e", 0.0556, 0.2211, 0.222]], "relaxed_in": "r²SCAN", "before_relaxation": {"source": "a guess, made by putting other elements into another crystal's structure, and relaxing or resizing it with learned potentials", "space_group": "I-42d", "cell": {"a": 9.388, "c": 7.226}, "sites": [["Cs", "8d", 0.356, 0.25, 0.125], ["Ba", "4a", 0, 0, 0], ["O", "16e", 0.0559, 0.2195, 0.2211]]}}, "values": {"formation_energy_eV_per_atom": -1.551, "energy_above_hull_meV_per_atom": 0, "cohesive_energy_eV_per_atom": 3.66, "band_gap_eV": 2.99, "gap_is_direct": false, "least_direct_gap_eV": 3.12, "density_g_per_cm3": 4.84, "volume_Å3_per_atom": 22.91, "magnetic_order": "none", "dimensions_of_bonding": 3, "is_polar": false, "nearest_neighbours_Å": {"O–O": 1.5, "Ba–O": 2.68, "Cs–O": 2.91}, "neighbours": {"Cs": "6 O (2 at 2.91, 2 at 3.04 and 2 at 3.17 Å)", "Ba": "8 O (4 at 2.68 and 4 at 2.69 Å)", "O": "1 O at 1.50 Å, 2 Ba at 2.68 and 2.69 Å and 3 Cs (1 at 2.91, 1 at 3.04 and 1 at 3.17 Å)"}, "shortest_distances_of_other_pairs_Å": {"Cs–Ba": 3.84}, "lowest_mixture_of_other_formulas": [{"formula": "Cs2O2", "space_group": "Immm", "share_of_atoms": 0.571, "formation_energy_eV_per_atom": -1.144, "structure_is_from": "the Materials Project"}, {"formula": "BaO2", "space_group": "I4/mmm", "share_of_atoms": 0.429, "formation_energy_eV_per_atom": -2.087, "structure_is_from": "the Materials Project"}], "energy_above_that_mixture_meV_per_atom": -3}, "notes_on_the_results": {"notes": ["Through its 8 O, Ba shares edges with 4 Ba. That count leaves out Cs.", "The relaxed crystal is itself among the listed phases, one built by analogy with a form of Cs₂BaCl₄.", "No moments survive from a start with parallel spins.", "The band gap is indirect, from a point near k = (0.4, 0, 0) to a point near k = (0.01, 0.01, 0.48). The least direct gap lies at a point near k = (0.04, 0.04, 0.43). Here k is in the reciprocal axes of the conventional cell."]}, "run_times": {"relaxation_and_ground_state": ["The learned potential PET-MAD, first guess at the structure, which DFT may not use (14 atoms): 12 s on 4 vCPUs (Intel Xeon).", "r²SCAN single point, 2 runs (14 atoms): 12 s (32 k-points, spin-polarised) and 16 s (5×5×5 k-mesh) on 4 vCPUs (AMD EPYC).", "r²SCAN relaxation (14 atoms, 32 k-points, 5 steps): 21 s on 4 vCPUs (Intel Xeon).", "r²SCAN single point with band energies, 3 runs (14 atoms, 32 k-points): from 22 s (bands at 30 k-points) to 42 s (bands at 38 k-points) on 4 vCPUs, summing to 87 s.", "Together these used 9.9 vCPU-minutes."]}}